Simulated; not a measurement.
{"series": "the passivants of one N vacancy (at N133, a vacancy of N) in a stack of Si₃N₄ on the polar faces of GaN, by the passivant", "what_changes": "the passivant", "about": "These values are gathered from the members' own records, and the series may have further members that aren't given here. A pair of members is compared in the methods that have both. The methods disagree on it if two put it in opposite orders, each by more than any stated margin, and it's otherwise too close to tell if one is within that margin. Signs are counted likewise. A percentage is null where the mean size is within the margin. Agreement between methods doesn't show that they're right.", "quantities": [{"quantity": "the binding energy against the free atoms or radicals, in eV, with the Fermi level at mid-gap in GaN", "methods_and_checks": ["Plane-wave PAW DFT, with waves that fade out about a cutoff of 510 eV and end at 561, the one k-point (¼, ¼, ¼) and 0.01 eV of Gaussian smearing. The meta-GGA r²SCAN and the screened hybrid HSE06 each relaxed all the atoms, at a fixed lattice. The learned potential PET-MAD proposed the forms. Each defect is in its lowest held charge, and a group such as OH is whole unless a note says otherwise. A layer's band edges are calculated apart, in the same functional on a k-mesh, and lined up by the potential at its inner atoms. They are the bulk material's, and lack a thin layer's confinement, though a monolayer's are those of the lone sheet. A crystal's have r²SCAN's shift from spin–orbit coupling, which nothing else has, and a glass's lie in the tails of its bands. Against 10 measured activation energies of H₂'s reaction with dangling bonds and of the H's loss, with zero-point terms, HSE06 was 0.35 eV off on average (16% of their size). That missed our marks, but beat predicting no change between like cases. The others' mean misses were: HISS 0.36 eV (17%), r²SCAN 0.39 eV (18%). At the Si and Ge of a channel, its barriers counted from H₂ in the gas were on average 0.33 eV too low (21%), and its energies to free an H atom 0.48 eV too high (18%). Some of the measured barriers count from H₂ dissolved in the oxide, which could move that first error by 0.1 eV (6%) either way. Those are all in Si, SiGe, SiC or SiO₂, and no other material's, passivant's or step's energy was checked. r²SCAN's anharmonic X–H stretches were on average 2.6% from 12 measured ones, some of them on free surfaces. That failed our check, as it did no better between like cases than predicting no change. Against 10 measured levels of dangling bonds at Si and SiC under SiO₂, HSE06 was 0.58 eV off on average (28% of the gap). That failed our check, as it did no better between like cases than predicting no change. On Si its +1/0 levels were on average 0.31 eV too low (28%), and its 0/−1 levels 0.13 eV too high (12%). On SiC those of a C adatom over a second-layer C, which may not be the measured centre, were 2.01 eV too high (62%). On the hollow site, which was tried afterwards, its +1/0 level was 0.43 eV too low (13%), and its 0/−1 level 0.92 eV too high (28%). Against 46 measured levels of main-group defects in bulk crystals, placed in the middle of such stacks' channels, HSE06 gave a value for 43, and was 0.13 eV off on average (7% of the gap). That missed our marks, but beat predicting no change between like cases. Against 24 measured levels of transition metals placed likewise, HSE06 was 0.18 eV off on average (13% of the gap). That passed our check. Against 9 measured levels in insulators, which are less surely assigned, HSE06 gave a value for 7, and was 0.54 eV off on average (8% of the insulator's calculated gap), mostly too low. That missed our marks, but beat predicting no change between like cases. Against 36 measured valence offsets at insulators, HSE06 was 0.73 eV off on average (36% of their size), mostly too low. That missed our marks, but beat predicting no change between like cases. HSE06's isotropic hyperfine couplings were a median of 22% from 9 measured ones. That missed our marks, but beat predicting no change between like cases. For Si₃N₄ on the polar faces of GaN, the HSE06 barrier for holes from amorphous Si₃N₄ into GaN, at its (0001) face, is 0.10 eV (23%) over the median of 4 laboratories' measurements, which span 1.6 eV. For Si₃N₄ on the polar faces of GaN, the HSE06 barrier for holes from GaN into amorphous Si₃N₄, at its (000-1) face, is 0.51 eV (11% of the latter layer's calculated gap) under the median of 2 laboratories' measurements. At the nitride's K centre (a dangling bond on Si with three N behind it), HSE06 had the neutral's spin on that Si, as measured, at 6 of 6 sites, and the measured negative U at 2 of 6 sites (with no value at 1). The mean of its two levels was 1.22 eV too low (27% of the gap). This is no independent check. "], "members": [{"member": "2 F", "note": "At mid-gap HSE06 has the charge +1 when bare, and +1 with the passivant. With the passivant: In charge +1 the atoms ended in different forms in HSE06 and r²SCAN, so part of their difference is one of structure. With the passivant: In HSE06's charge +1, 0 and −1 one of the stack's own H atoms has left its bond (N155–H156), which makes another defect. Its energy and levels include that reaction. ", "HSE06": 8.59, "HISS": 9.0, "r²SCAN": 9.25}, {"member": "2 H", "note": "At mid-gap HSE06 has the charge +1 when bare, and +3 with the passivant. In HSE06's charge +3 the passivant has left the vacancy's neighbours, and bonds only to N290 and N253. That charge's energies and levels are those of the open vacancy with the passivant beside it. In HSE06's charge +2 the passivant has left the vacancy's neighbours, and bonds only to N290 and N253. That charge's energies and levels are those of the open vacancy with the passivant beside it. ", "HSE06": 5.03, "HISS": 4.97, "r²SCAN": 4.78}, {"member": "F", "note": "At mid-gap HSE06 has the charge +1 when bare, and +2 with the passivant. ", "HSE06": 4.93, "HISS": 5.23, "r²SCAN": 5.09}, {"member": "H", "note": "At mid-gap HSE06 has the charge +1 when bare, and +2 with the passivant. In HSE06's charge +4 the passivant has left the vacancy's neighbours, and bonds only to N253. That charge's energies and levels are those of the open vacancy with the passivant beside it. In HSE06's charge +3 the passivant has left the vacancy's neighbours, and bonds only to N253. That charge's energies and levels are those of the open vacancy with the passivant beside it. In HSE06's charge +2 the passivant has left the vacancy's neighbours, and bonds only to N243. That charge's energies and levels are those of the open vacancy with the passivant beside it. In HSE06's charge +1 the passivant has left the vacancy's neighbours, and bonds only to N253. The vacancy has itself moved or spread, so that charge's energies and levels include a rearrangement. In HSE06's charge 0 the passivant has left the vacancy's neighbours, and bonds only to N253. The vacancy has itself moved or spread, so that charge's energies and levels include a rearrangement. In HSE06's charge −1 the passivant has left the vacancy's neighbours, and bonds only to N253. The vacancy has itself moved or spread, so that charge's energies and levels include a rearrangement. In HSE06's charge −2 the passivant has left the vacancy's neighbours, and bonds only to N253. The vacancy has itself moved or spread, so that charge's energies and levels include a rearrangement. Bare: In HSE06's charge −1 and −3 the form given has rebonded, so that the defect left the site at which it was made, or spread into the glass. A level to a charge that stayed includes that rearrangement, which needn't be undone when the carrier returns. With the passivant: In HSE06's charge +1, 0, −1 and −2 the form given has rebonded, so that the defect left the site at which it was made, or spread into the glass. A level to a charge that stayed includes that rearrangement, which needn't be undone when the carrier returns.", "HSE06": 2.83, "HISS": 2.82, "r²SCAN": 2.71}, {"member": "H and F", "note": "At mid-gap HSE06 has the charge +1 when bare, and +3 with the passivant. With the passivant: In charge +1 the atoms ended in different forms in HSE06 and r²SCAN, so part of their difference is one of structure.", "HSE06": 7.2, "HISS": 7.46, "r²SCAN": 7.24}, {"member": "O", "note": "At mid-gap HSE06 has the charge +1 when bare, and +1 with the passivant. ", "HSE06": 7.79, "HISS": 8.08, "r²SCAN": 8.12}, {"member": "OH", "note": "At mid-gap HSE06 has the charge +1 when bare, and +2 with the passivant. In HSE06's charge +2 the group has come apart, as H294 has left it. In HSE06's charge +1 the group has come apart, as H294 has left it. In HSE06's charge 0 the group has come apart, as H294 has left it. With the passivant: In charge +1 the atoms ended in different forms in HSE06 and r²SCAN, so part of their difference is one of structure. With the passivant: In HSE06's charge +1 the H is still a proton, and the unpaired electron is centred on the stack's own Ga150. ", "HSE06": 6.02, "HISS": 6.36, "r²SCAN": 6.13}, {"member": "S", "note": "At mid-gap HSE06 has the charge +1 when bare, and +1 with the passivant. ", "HSE06": 4.6, "HISS": 4.94, "r²SCAN": 4.77}], "agreement": {"margin": 0.05, "all methods": {"on_each_member's_sign": {"agree": 8, "disagree": 0}, "on_each_pair's_order": {"agree": 26, "disagree": 1, "too_close_to_tell": 1}}, "HISS against HSE06": {"on_each_member's_sign": {"agree": 8, "disagree": 0}, "on_each_pair's_order": {"agree": 26, "disagree": 1, "too_close_to_tell": 1}, "mean_difference": 0.234, "mean_absolute_difference_as_percent_of_the_mean_size": 4.3, "mean_absolute_difference_in_changes_between_members_as_percent_of_their_mean_size": 8.3}, "r²SCAN against HSE06": {"on_each_member's_sign": {"agree": 8, "disagree": 0}, "on_each_pair's_order": {"agree": 26, "disagree": 1, "too_close_to_tell": 1}, "mean_difference": 0.137, "mean_absolute_difference_as_percent_of_the_mean_size": 3.9, "mean_absolute_difference_in_changes_between_members_as_percent_of_their_mean_size": 14.1}}}, {"quantity": "the energy that passivation takes up, in eV, with atoms exchanged with their elements and the Fermi level at mid-gap in GaN", "methods_and_checks": ["Plane-wave PAW DFT, with waves that fade out about a cutoff of 510 eV and end at 561, the one k-point (¼, ¼, ¼) and 0.01 eV of Gaussian smearing. The meta-GGA r²SCAN and the screened hybrid HSE06 each relaxed all the atoms, at a fixed lattice. The learned potential PET-MAD proposed the forms. Each defect is in its lowest held charge, and a group such as OH is whole unless a note says otherwise. A layer's band edges are calculated apart, in the same functional on a k-mesh, and lined up by the potential at its inner atoms. They are the bulk material's, and lack a thin layer's confinement, though a monolayer's are those of the lone sheet. A crystal's have r²SCAN's shift from spin–orbit coupling, which nothing else has, and a glass's lie in the tails of its bands. Against 10 measured activation energies of H₂'s reaction with dangling bonds and of the H's loss, with zero-point terms, HSE06 was 0.35 eV off on average (16% of their size). That missed our marks, but beat predicting no change between like cases. The others' mean misses were: HISS 0.36 eV (17%), r²SCAN 0.39 eV (18%). At the Si and Ge of a channel, its barriers counted from H₂ in the gas were on average 0.33 eV too low (21%), and its energies to free an H atom 0.48 eV too high (18%). Some of the measured barriers count from H₂ dissolved in the oxide, which could move that first error by 0.1 eV (6%) either way. Those are all in Si, SiGe, SiC or SiO₂, and no other material's, passivant's or step's energy was checked. r²SCAN's anharmonic X–H stretches were on average 2.6% from 12 measured ones, some of them on free surfaces. That failed our check, as it did no better between like cases than predicting no change. Against 10 measured levels of dangling bonds at Si and SiC under SiO₂, HSE06 was 0.58 eV off on average (28% of the gap). That failed our check, as it did no better between like cases than predicting no change. On Si its +1/0 levels were on average 0.31 eV too low (28%), and its 0/−1 levels 0.13 eV too high (12%). On SiC those of a C adatom over a second-layer C, which may not be the measured centre, were 2.01 eV too high (62%). On the hollow site, which was tried afterwards, its +1/0 level was 0.43 eV too low (13%), and its 0/−1 level 0.92 eV too high (28%). Against 46 measured levels of main-group defects in bulk crystals, placed in the middle of such stacks' channels, HSE06 gave a value for 43, and was 0.13 eV off on average (7% of the gap). That missed our marks, but beat predicting no change between like cases. Against 24 measured levels of transition metals placed likewise, HSE06 was 0.18 eV off on average (13% of the gap). That passed our check. Against 9 measured levels in insulators, which are less surely assigned, HSE06 gave a value for 7, and was 0.54 eV off on average (8% of the insulator's calculated gap), mostly too low. That missed our marks, but beat predicting no change between like cases. Against 36 measured valence offsets at insulators, HSE06 was 0.73 eV off on average (36% of their size), mostly too low. That missed our marks, but beat predicting no change between like cases. HSE06's isotropic hyperfine couplings were a median of 22% from 9 measured ones. That missed our marks, but beat predicting no change between like cases. For Si₃N₄ on the polar faces of GaN, the HSE06 barrier for holes from amorphous Si₃N₄ into GaN, at its (0001) face, is 0.10 eV (23%) over the median of 4 laboratories' measurements, which span 1.6 eV. For Si₃N₄ on the polar faces of GaN, the HSE06 barrier for holes from GaN into amorphous Si₃N₄, at its (000-1) face, is 0.51 eV (11% of the latter layer's calculated gap) under the median of 2 laboratories' measurements. At the nitride's K centre (a dangling bond on Si with three N behind it), HSE06 had the neutral's spin on that Si, as measured, at 6 of 6 sites, and the measured negative U at 2 of 6 sites (with no value at 1). The mean of its two levels was 1.22 eV too low (27% of the gap). This is no independent check. "], "members": [{"member": "2 F", "note": "At mid-gap HSE06 has the charge +1 when bare, and +1 with the passivant. With the passivant: In charge +1 the atoms ended in different forms in HSE06 and r²SCAN, so part of their difference is one of structure. With the passivant: In HSE06's charge +1, 0 and −1 one of the stack's own H atoms has left its bond (N155–H156), which makes another defect. Its energy and levels include that reaction. ", "HSE06": -7.04, "HISS": -7.7, "r²SCAN": -7.53}, {"member": "2 H", "note": "At mid-gap HSE06 has the charge +1 when bare, and +3 with the passivant. In HSE06's charge +3 the passivant has left the vacancy's neighbours, and bonds only to N290 and N253. That charge's energies and levels are those of the open vacancy with the passivant beside it. In HSE06's charge +2 the passivant has left the vacancy's neighbours, and bonds only to N290 and N253. That charge's energies and levels are those of the open vacancy with the passivant beside it. ", "HSE06": -0.5, "HISS": -0.45, "r²SCAN": -0.11}, {"member": "F", "note": "At mid-gap HSE06 has the charge +1 when bare, and +2 with the passivant. ", "HSE06": -4.15, "HISS": -4.58, "r²SCAN": -4.23}, {"member": "H", "note": "At mid-gap HSE06 has the charge +1 when bare, and +2 with the passivant. In HSE06's charge +4 the passivant has left the vacancy's neighbours, and bonds only to N253. That charge's energies and levels are those of the open vacancy with the passivant beside it. In HSE06's charge +3 the passivant has left the vacancy's neighbours, and bonds only to N253. That charge's energies and levels are those of the open vacancy with the passivant beside it. In HSE06's charge +2 the passivant has left the vacancy's neighbours, and bonds only to N243. That charge's energies and levels are those of the open vacancy with the passivant beside it. In HSE06's charge +1 the passivant has left the vacancy's neighbours, and bonds only to N253. The vacancy has itself moved or spread, so that charge's energies and levels include a rearrangement. In HSE06's charge 0 the passivant has left the vacancy's neighbours, and bonds only to N253. The vacancy has itself moved or spread, so that charge's energies and levels include a rearrangement. In HSE06's charge −1 the passivant has left the vacancy's neighbours, and bonds only to N253. The vacancy has itself moved or spread, so that charge's energies and levels include a rearrangement. In HSE06's charge −2 the passivant has left the vacancy's neighbours, and bonds only to N253. The vacancy has itself moved or spread, so that charge's energies and levels include a rearrangement. Bare: In HSE06's charge −1 and −3 the form given has rebonded, so that the defect left the site at which it was made, or spread into the glass. A level to a charge that stayed includes that rearrangement, which needn't be undone when the carrier returns. With the passivant: In HSE06's charge +1, 0, −1 and −2 the form given has rebonded, so that the defect left the site at which it was made, or spread into the glass. A level to a charge that stayed includes that rearrangement, which needn't be undone when the carrier returns.", "HSE06": -0.56, "HISS": -0.55, "r²SCAN": -0.38}, {"member": "H and F", "note": "At mid-gap HSE06 has the charge +1 when bare, and +3 with the passivant. With the passivant: In charge +1 the atoms ended in different forms in HSE06 and r²SCAN, so part of their difference is one of structure.", "HSE06": -4.16, "HISS": -4.55, "r²SCAN": -4.05}, {"member": "O", "note": "At mid-gap HSE06 has the charge +1 when bare, and +1 with the passivant. ", "HSE06": -5.07, "HISS": -5.55, "r²SCAN": -5.29}, {"member": "OH", "note": "At mid-gap HSE06 has the charge +1 when bare, and +2 with the passivant. In HSE06's charge +2 the group has come apart, as H294 has left it. In HSE06's charge +1 the group has come apart, as H294 has left it. In HSE06's charge 0 the group has come apart, as H294 has left it. With the passivant: In charge +1 the atoms ended in different forms in HSE06 and r²SCAN, so part of their difference is one of structure. With the passivant: In HSE06's charge +1 the H is still a proton, and the unpaired electron is centred on the stack's own Ga150. ", "HSE06": -5.63, "HISS": -6.13, "r²SCAN": -5.68}, {"member": "S", "note": "At mid-gap HSE06 has the charge +1 when bare, and +1 with the passivant. ", "HSE06": -1.75, "HISS": -2.24, "r²SCAN": -1.82}], "agreement": {"margin": 0.05, "all methods": {"on_each_member's_sign": {"agree": 8, "disagree": 0}, "on_each_pair's_order": {"agree": 27, "disagree": 0, "too_close_to_tell": 1}}, "HISS against HSE06": {"on_each_member's_sign": {"agree": 8, "disagree": 0}, "on_each_pair's_order": {"agree": 27, "disagree": 0, "too_close_to_tell": 1}, "mean_difference": -0.361, "mean_absolute_difference_as_percent_of_the_mean_size": 10.4, "mean_absolute_difference_in_changes_between_members_as_percent_of_their_mean_size": 9.7}, "r²SCAN against HSE06": {"on_each_member's_sign": {"agree": 8, "disagree": 0}, "on_each_pair's_order": {"agree": 27, "disagree": 0, "too_close_to_tell": 1}, "mean_difference": -0.0287, "mean_absolute_difference_as_percent_of_the_mean_size": 5.5, "mean_absolute_difference_in_changes_between_members_as_percent_of_their_mean_size": 10.8}}}, {"quantity": "the level +1/0 with the passivant, in eV over the valence edge of GaN"}, {"quantity": "the level +1/−1 with the passivant, in eV over the valence edge of GaN"}, {"quantity": "the level 0/−1 with the passivant, in eV over the valence edge of GaN"}, {"quantity": "the level +3/+2 with the passivant, in eV over the valence edge of GaN"}, {"quantity": "the level +3/+1 with the passivant, in eV over the valence edge of GaN"}, {"quantity": "the level +2/+1 with the passivant, in eV over the valence edge of GaN"}, {"quantity": "the level +2/0 with the passivant, in eV over the valence edge of GaN"}]}